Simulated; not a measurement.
{"formula": "Tb2S3", "space_group": "Pnma", "property": "elastic stiffness", "method": {"name": "r²SCAN, from the stresses under strains of about 1% with the atoms relaxed, at 0 K", "program": "our DFT code", "known_error": "In our tests of r²SCAN on semiconductors and insulators without moments, the bulk modulus was typically 6% from the measured one (167 crystals), and the shear modulus 4%, mostly too high (57)."}, "notes": ["The constants are the independent ones, in Voigt's notation, with x along a and y in the plane of a and b.", "The first three moduli are a polycrystal's, as Hill's means of Reuss's and Voigt's bounds, and they give the sound speeds and the Debye temperature. The hydrostatic bulk modulus is a single crystal's, in the limit of zero pressure. The minimum conductivity is Cahill's estimate of what vibrations alone would carry in the same solid fully disordered, at high temperature, and isn't the crystal's.", "An elastically stable crystal can still have unstable vibrations.", "With 4f held in the core, any softening from those electrons' order or their response to a strain is left out. In our tests on 19 such crystals of trivalent lanthanides, eight of them elements, the bulk modulus was typically 4% from the measured one.", "The remaining notes are on the crystal's structure and ground state.", "Tb is calculated as trivalent, with its 4f electrons held in the core, so their moment and levels are left out. Its PAW file is pslibrary's, regenerated with an added f projector that was set by agreement with VASP."], "caution": "The crystal's structure or ground state is in some doubt; see the notes after the results.", "structure": {"cell": {"a": 7.329, "b": 3.901, "c": 15.232}, "sites": [["Tb", "4c", 0.1406, 0.25, 0.2046], ["Tb", "4c", 0.2659, 0.25, 0.9572], ["S", "4c", 0.0102, 0.25, 0.3924], ["S", "4c", 0.1508, 0.25, 0.7815], ["S", "4c", 0.3763, 0.25, 0.5677]], "relaxed_in": "r²SCAN", "starting_structure": "a calculated one from the Materials Project"}, "values": {"bulk_modulus_GPa": 86.5, "shear_modulus_GPa": 41.6, "young_modulus_GPa": 108, "poisson_ratio": 0.29, "elastically_stable": true, "elastic_constants_GPa": {"C11": 116, "C12": 59.0, "C13": 68.9, "C22": 168, "C23": 55.8, "C33": 131, "C44": 42.5, "C55": 45.3, "C66": 48.6}, "density_g_per_cm3": 6.32, "hydrostatic_bulk_modulus_GPa": 86.0, "bulk_modulus_bounds_GPa": [86.0, 87.0], "shear_modulus_bounds_GPa": [40.5, 42.7], "universal_anisotropy_index": 0.29, "bulk_over_shear_modulus": 2.08, "young_moduli_along_x_y_z_GPa": [73.7, 134, 87.4], "linear_compressibilities_along_x_y_z_per_TPa": [4.85, 2.98, 3.8], "longitudinal_sound_speed_km_per_s": 4.74, "transverse_sound_speed_km_per_s": 2.57, "mean_sound_speed_km_per_s": 2.86, "debye_temperature_K": 305, "minimum_lattice_thermal_conductivity_W_per_m_K": 0.7}, "measured": ["Measured: density 6.35 g/cm³ (orthorhombic).", "Measured: density 6.35 g/cm³ (type A, calculated (X-ray) density)."], "ground_state": {"method": "r²SCAN", "program": "our DFT code", "energy_above_hull_meV_per_atom": 5, "magnetic_order_without_4f_moments": "none"}, "notes_on_the_results": {"notes": ["The remaining notes are on the crystal's structure and ground state.", "The crystal lies 5 meV per atom above another structure of this formula, one from the Materials Project in space group Pnma too but with its atoms arranged differently.", "At its size, the gap in r²SCAN is typically 20 to 40% too narrow, by our tests, and can be under half the real one."]}, "run_times": {"this_property": ["Our DFT code, r²SCAN relaxation in a fixed cell for the elastic constants, 7 runs (20 atoms, 40 k-points): from 13 s (3 steps) to 31 s (4 steps) on 16 vCPUs (AMD EPYC), summing to 2.6 min."]}}